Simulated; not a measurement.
{"formula": "Pb5S2I6", "space_group": "C2/m", "property": "the gap in a hybrid whose share of exact exchange follows the crystal's screening", "method": {"name": "a dielectric-dependent hybrid, starting from the crystal as relaxed in r²SCAN+rVV10", "program": "dft", "run_in": "DD-r²SCANH with spin–orbit coupling", "in_general": "DD-r²SCANH is r²SCAN with a share 1/ε∞ of exact exchange at every range. Elements beyond Ni bring spin–orbit coupling, except beside some lanthanides. Zero-point motion, narrowing wide gaps by up to 1 eV, is omitted. Allowing for both, over 39 solids (Riemelmoser et al., 2026, Nat. Commun. 17, 8323) its mean error was 0.1 eV for gaps under 4.5 eV and 0.4 above. HSE06 rivals it only below 2 eV. The DFT code gives the permittivity and the levels, and our own scripts find the band edges among them.", "caveats": ["This hybrid has no fitted number, but its authors chose r²SCAN as its base by agreement with measured band gaps, and this crystal may have been among those compared."]}, "structure": {"cell": {"a": 14.4, "b": 4.451, "c": 14.642, "beta": 98.04}, "sites": [["Pb", "2a", 0, 0, 0], ["Pb", "4i", 0.127, 0, 0.4637], ["Pb", "4i", 0.216, 0, 0.7606], ["S", "4i", 0.281, 0, 0.5951], ["I", "4i", 0.1193, 0, 0.2036], ["I", "4i", 0.3633, 0, 0.0645], ["I", "4i", 0.4268, 0, 0.3557]], "relaxed_in": "r²SCAN+rVV10", "starting_structure": "a measured one from the Crystallography Open Database"}, "values": {"band_gap_by_DD-r²SCANH_in_eV": 2.26, "excess_of_the_least_direct_gap_over_the_band_gap_by_DD-r²SCANH_in_eV": 0.05, "electronic_permittivity_by_r²SCAN": 6.99}, "notes_on_the_results": {"notes": ["The DFT code calculated the crystal as relaxed in r²SCAN+rVV10, with no atom moved, in the dielectric-dependent hybrid DD-r²SCANH, which here is r²SCAN with 14.3% exact exchange at every range.", "That share is the inverse of the electronic permittivity, which by perturbation theory in r²SCAN is 6.99, the mean of the principal values 6.55, 6.85 and 7.58.", "Band gap in DD-r²SCANH, with spin–orbit coupling: 2.26 eV, indirect, from the zone-boundary point k = (1, 0, 0) to the zone-boundary point k = (1, 0, −0.5). At their nearest, the two edges' k-points lie 0.22 Å⁻¹ apart. The least direct gap is 2.31 eV, at the zone-boundary point k = (1, 0, 0). Without the coupling the band gap is 2.81 eV, and direct. The change that the coupling makes was found on a coarser k-mesh. Here k is in the reciprocal axes of the conventional cell."]}, "run_times": {"this_calculation": ["r²SCAN DFPT permittivity and Born charges with their ground state (13 atoms, 40 k-points, further k-points of its own for the field's response): 62 s on 16 vCPUs (Intel Xeon).", "r²SCAN-based global hybrid single point with band energies, 2 runs (13 atoms): 2.7 min (24 k-points, bands at 5 k-points) and 5.2 min (15 k-points, bands at 7 k-points) on 16 vCPUs.", "r²SCAN+SOC single point with band energies (13 atoms, 15 k-points, with a search for the band edges over many further k-points): 23 s on 16 vCPUs (Intel Xeon).", "r²SCAN-based global hybrid+SOC single point with band energies (13 atoms, 15 k-points, bands at 2 k-points): 5.1 min on 32 vCPUs (AMD EPYC).", "Together these used 5.2 vCPU-hours."]}}